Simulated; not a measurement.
{"formula": "InGaHfF6", "space_group": "C2", "property": "surface energy and band edges", "of": {"face": "(1 0 0)", "termination": "F, with 2 F at 1.03 Å beneath it as cut"}, "method": {"name": "r²SCAN on a slab", "program": "dft"}, "notes": ["The cut isn't flat, but goes round some atoms.", "The slab is bare and stoichiometric. A learned potential (PET-OMat) chose its cut and starting positions, from which r²SCAN relaxed it, with its middle held.", "The values leave out spin–orbit coupling.", "The remaining notes are on the crystal's structure and ground state.", "The gap of a halide in r²SCAN is typically 25 to 35% too narrow, by our tests."], "caution": "Some of these results are doubtful; see the notes after them.", "values": {"surface_energy_J_per_m2": null, "ionisation_energy_eV": null, "electron_affinity_eV": null}, "structure": {"cell": {"a": 6.009, "b": 11.808, "c": 5.027, "beta": 87.19}, "sites": [["In", "2a", 0, 0, 0], ["Ga", "2b", 0, 0.348, 0.5], ["Hf", "2b", 0, 0.6941, 0.5], ["F", "4c", 0.1229, 0.5785, 0.2514], ["F", "4c", 0.1261, 0.8201, 0.2625], ["F", "4c", 0.2034, 0.2063, 0.3262]], "relaxed_in": "r²SCAN", "starting_structure": "a calculated one from the Alexandria database", "slab": {"atoms": 36, "thickness_A": 12.0, "surface_cell": {"a": 5.03, "b": 11.81, "gamma": 90.0}}}, "ground_state": {"method": "r²SCAN", "program": "dft", "energy_above_hull_meV_per_atom": 167, "magnetic_order": "none"}, "notes_on_the_results": {"notes": ["More than 3.5 Å below the face, neighbouring atoms move 0.5 Å against each other as the slab relaxes, so it may no longer be a piece of this crystal. So its figures are unreliable, and none is given as a value.", "The cut breaks 3.4 Ga–F (2.23 Å) and 3.4 In–F (2.70 Å) bonds per nm², besides 3.4 Ga–F (2.62 Å) contacts, for the two new faces together.", "The remaining notes are on the crystal's structure and ground state.", "The crystal's relaxation moved far from the starting structure."], "on_the_method": {"known_error": "None applies, since it gives no value."}}, "run_times": {"this_property": ["The learned potential PET-OMat, first guess at the structure, which DFT may not use (9 atoms): 10 s on 4 vCPUs (AMD EPYC).", "The learned potential PET-OMat, screening and relaxations of candidate slabs, 6 runs (at most 128 atoms): from 83 s (1 face) to 8.0 min (14 faces) on 16 vCPUs, summing to 21 min.", "r²SCAN single point, 16 runs: from 16 s (45 atoms, 9 k-points, cell with vacuum) to 13 min (90 atoms, 35 k-points, cell with vacuum) on 16 vCPUs, summing to 27 min.", "r²SCAN single point, 7 runs: from 14 s (9 atoms, 64 k-points) to 43 s (18 atoms, 42 k-points) on 4 vCPUs, summing to 2.5 min.", "r²SCAN relaxation in a fixed cell, 4 runs (cell with vacuum): from 31 s (45 atoms, 4 k-points, 10 steps) to 2.8 min (63 atoms, 4 k-points, 37 steps) on 16 vCPUs, summing to 5.5 min.", "r²SCAN single point with band energies (63 atoms, 9 k-points, bands at 20 k-points, cell with vacuum): 3.1 min on 16 vCPUs (Intel Xeon).", "r²SCAN single point with band energies, 2 runs (9 atoms, bands at 1 k-point): 8 s (36 k-points) and 9 s (45 k-points) on 4 vCPUs (AMD EPYC).", "HSE06 single point with band energies (9 atoms, 36 k-points, bands at 3 k-points): 12 s on 16 vCPUs (AMD EPYC).", "Together these used 15 vCPU-hours.", "These runs were for 9 cuts of its faces together."]}}